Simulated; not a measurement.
{"formula": "CaPd5Sb2", "space_group": "Immm", "property": "electric field gradients and quadrupole couplings", "method": {"name": "r²SCAN", "program": "our DFT code", "known_error": "In our tests on 74 crystals, 83 quadrupole couplings of various elements lay typically 10% from the measured ones, and within 25% four times in five, though small ones can be far off."}, "notes": ["The gradients are for atoms at rest. Vzz is the tensor's principal value of largest size. A coupling is the size of eQVzz/h, for the isotope's tabulated quadrupole moment Q (Stone, IAEA, INDC(NDS)-0833, 2021). A site's number counts its element's sites in the structure's order.", "Spin–orbit coupling is left out, which can move the gradients at and beside Sb. In our tests it moved some heavy elements' by next to nothing, and Bi's in Bi₂Se₃ by over half."], "caution": "Some of these results are doubtful; see the notes after them.", "structure": {"cell": {"a": 4.062, "b": 7.418, "c": 10.369}, "sites": [["Ca", "2a", 0, 0, 0], ["Pd", "2d", 0.5, 0, 0.5], ["Pd", "8l", 0, 0.1904, 0.3619], ["Sb", "4j", 0.5, 0, 0.2496]], "relaxed_in": "r²SCAN", "starting_structure": "a calculated one from the Alexandria database"}, "values": {"sites": {"Ca": {"Vzz_1e21_V_per_m2": 1.33, "asymmetry": 0.56, "isotope": "43Ca", "quadrupole_coupling_size_MHz": 1.31, "highest_NQR_line_MHz": 0.272}, "Pd1": {"Vzz_1e21_V_per_m2": -1.76, "asymmetry": 0.34, "isotope": "105Pd", "quadrupole_coupling_size_MHz": 28.1, "highest_NQR_line_MHz": 8.24}, "Pd2": {"Vzz_1e21_V_per_m2": -2.79, "asymmetry": 0.3, "isotope": "105Pd", "quadrupole_coupling_size_MHz": 44.5, "highest_NQR_line_MHz": 13.1}, "Sb": {"Vzz_1e21_V_per_m2": 14.2, "asymmetry": 0.48, "Vzz_axis": "along a", "isotope": "121Sb", "quadrupole_coupling_size_MHz": 187, "highest_NQR_line_MHz": 53.9}}}, "ground_state": {"method": "r²SCAN", "program": "our DFT code", "energy_above_hull_meV_per_atom": 90, "magnetic_order": "none"}, "notes_on_the_results": {"notes": ["By Löwdin's projections, Sb's p orbital along the axis of Vzz holds 1.09 electrons, and the two across it 1.19 each on average. These counts move charge from anions to cations, so they compare only between sites with like neighbours, and to about 0.03 electron. In our tests an imbalance of under 0.2 electron followed the gradient poorly.", "The gradient at Pd1 and Pd2 is what is left of large parts that cancel. In our repeats of gradients over 0.3 × 10²¹ V/m² that passed our other checks, our DFT code's and VASP's sizes differed by over a quarter at 3 of 36 sites of Pd and 12 of 55 of Pt.", "At Ca, Pd1 and Pd2, a coarser mesh of k-points may change the gradient by up to a quarter, or by 0.04 × 10²¹ V/m² where it is small."]}, "run_times": {"this_property": ["Our DFT code, r²SCAN single point with electric field gradients, 2 runs (8 atoms): 15 s (1,296 k-points) and 17 s (2,560 k-points) on 16 vCPUs (AMD EPYC).", "Our DFT code, r²SCAN single point (8 atoms, 576 k-points): 35 s on 4 vCPUs (AMD EPYC).", "Together these used 11 vCPU-minutes."]}}